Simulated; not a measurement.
{"formula": "Sr2MnNbO6", "space_group": "I4/m", "property": "electric field gradients and quadrupole couplings", "method": {"name": "r²SCAN+U (U = 1.7 eV on Mn)", "program": "dft", "known_error": "In our tests on 74 crystals, none a known magnet or with a U, 83 quadrupole couplings lay typically 10% from the measured ones, but small ones can be far off, and in four salts with nearly degenerate d orbitals Fe's Mössbauer splittings were mostly 1.6 to 3 times too large."}, "notes": ["The gradients are for atoms at rest. Vzz is the tensor's principal value of largest size. A coupling is the size of eQVzz/h, for the isotope's tabulated quadrupole moment Q (Stone, IAEA, INDC(NDS)-0833, 2021). A site's number counts its element's sites in the structure's order.", "The gradients are those of the magnetic state, whose order, uneven filling of the orbitals or slight distortion can give a site a gradient or an asymmetry that the structure's symmetry forbids. Where it makes a site's atoms differ, the largest is given. An NQR line leaves out the hyperfine field of that order, which would split it.", "The remaining notes are on the crystal's structure and ground state.", "In our tests on oxides, the gap in r²SCAN with a U missed measured ones by 0.5 eV on average, and was about as often too wide as too narrow.", "r²SCAN+U can choose the wrong magnetic order, or give one to a crystal that really has none."], "caution": "The crystal's structure or ground state is in some doubt; see the notes after the results.", "values": {"sites": {"Sr": {"Vzz_1e21_V_per_m2": -3.75, "asymmetry": 0.0, "isotope": "87Sr", "quadrupole_coupling_size_MHz": 27.7, "highest_NQR_line_MHz": 4.61}, "Mn": {"Vzz_1e21_V_per_m2": 6.58, "asymmetry": 0.01, "isotope": "55Mn", "quadrupole_coupling_size_MHz": 52.5, "highest_NQR_line_MHz": 15.7}, "Nb": {"Vzz_1e21_V_per_m2": 6.35, "asymmetry": 0.01, "Vzz_axis": "along c (towards a neighbouring O)", "isotope": "93Nb", "quadrupole_coupling_size_MHz": 49.1, "highest_NQR_line_MHz": 8.19}, "O1": {"Vzz_1e21_V_per_m2": 5.07, "asymmetry": 0.01, "isotope": "17O", "quadrupole_coupling_size_MHz": 3.14, "highest_NQR_line_MHz": 0.942}, "O2": {"Vzz_1e21_V_per_m2": 2.11, "asymmetry": 0.18, "isotope": "17O", "quadrupole_coupling_size_MHz": 1.31, "highest_NQR_line_MHz": 0.39}}}, "structure": {"cell": {"a": 5.675, "c": 7.766}, "sites": [["Sr", "4d", 0, 0.5, 0.25], ["Mn", "2a", 0, 0, 0], ["Nb", "2b", 0, 0, 0.5], ["O", "4e", 0, 0, 0.243], ["O", "8h", 0.223, 0.2899, 0]], "relaxed_in": "r²SCAN+U (U = 1.7 eV on Mn)", "starting_structure": "a calculated one from the Materials Project"}, "ground_state": {"method": "r²SCAN+U", "program": "dft", "energy_above_hull_meV_per_atom": 9, "magnetic_order": "antiferromagnetic"}, "notes_on_the_results": {"notes": ["By Löwdin's projections, Nb's d orbitals hold 3.12 electrons, and dxy + dx²−y² − (dxz + dyz)/2 − dz² is +0.05, with z along the axis of Vzz. These counts move charge from anions to cations, so they compare only between sites with like neighbours, and to about 0.03 electron. A positive imbalance makes Vzz more positive, but uneven p orbitals, which aren't counted, often outweigh it.", "The remaining notes are on the crystal's structure and ground state.", "The crystal lies 9 meV per atom above another structure of this formula, one from the Materials Project in space group P2_1/m.", "The electrons with a U may settle in several states, and this is the lowest that a search found in this cell."]}, "run_times": {"this_property": ["r²SCAN+U single point with electric field gradients (20 atoms, 192 k-points, spin-polarised): 32 s on 16 vCPUs (AMD EPYC).", "r²SCAN+U single point (20 atoms, 192 k-points, spin-polarised): 52 s on 16 vCPUs (AMD EPYC).", "Together these used 22 vCPU-minutes."]}}